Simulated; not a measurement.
{"series": "AlN with n In on cation sites, in a cell of 48 formula units, as a film at +1% strain", "what_changes": "the number n", "about": "These values are gathered from the members' own records, and the series may have further members that aren't given here. A pair of members is compared in the methods that have both. The methods disagree on it if two put it in opposite orders, each by more than any stated margin, and it's otherwise too close to tell if one is within that margin. Signs are counted likewise. A percentage is null where the mean size is within the margin. Agreement between methods doesn't show that they're right.", "quantities": [{"quantity": "the wurtzite phase's gap, in eV", "methods_and_checks": ["DFT, from structures that the learned potential PET-MAD proposed. Each semilocal functional has its own relaxations, and any other method is a single point on those of r²SCAN+rVV10. A film is a bulk cell, strained from its own composition's stress-free wurtzite phase. The gap counts a defect's level. The nearest checks against measurements follow. The HSE06 gap, against AlScN, AlBN, AlYN and ZnMgO films: 12% off on 13 values (mark 10%); the changes are 39% off; 7 of 8 go the right way. This missed our marks."], "members": [{"member": "n = 0 (Al48N48)", "r²SCAN+rVV10": 4.68, "r²SCAN": 4.69, "PBEsol": 3.91, "LDA": 4.21, "HSE06": 5.41, "G₀W₀@r²SCAN": 6.19}, {"member": "n = 4 (Al44In4N48)", "r²SCAN+rVV10": 3.85, "r²SCAN": 3.86, "PBEsol": 3.2, "LDA": 3.44, "HSE06": 4.62}, {"member": "n = 8 (Al40In8N48)", "r²SCAN+rVV10": 3.28, "r²SCAN": 3.29, "PBEsol": 2.71, "LDA": 2.92, "HSE06": 4.06}, {"member": "n = 16 (Al32In16N48)", "r²SCAN+rVV10": 2.39, "r²SCAN": 2.4, "PBEsol": 1.91, "LDA": 2.09, "HSE06": 3.16}], "agreement": {"margin": 0.03, "all methods": {"on_each_member's_sign": {"agree": 4, "disagree": 0}, "on_each_pair's_order": {"agree": 6, "disagree": 0}}, "r²SCAN against r²SCAN+rVV10": {"on_each_member's_sign": {"agree": 4, "disagree": 0}, "on_each_pair's_order": {"agree": 6, "disagree": 0}, "mean_difference": 0.01, "mean_absolute_difference_as_percent_of_the_mean_size": 0.3, "mean_absolute_difference_in_changes_between_members_as_percent_of_their_mean_size": 0.0}, "PBEsol against r²SCAN+rVV10": {"on_each_member's_sign": {"agree": 4, "disagree": 0}, "on_each_pair's_order": {"agree": 6, "disagree": 0}, "mean_difference": -0.617, "mean_absolute_difference_as_percent_of_the_mean_size": 17.4, "mean_absolute_difference_in_changes_between_members_as_percent_of_their_mean_size": 12.8}, "LDA against r²SCAN+rVV10": {"on_each_member's_sign": {"agree": 4, "disagree": 0}, "on_each_pair's_order": {"agree": 6, "disagree": 0}, "mean_difference": -0.385, "mean_absolute_difference_as_percent_of_the_mean_size": 10.8, "mean_absolute_difference_in_changes_between_members_as_percent_of_their_mean_size": 7.5}, "HSE06 against r²SCAN+rVV10": {"on_each_member's_sign": {"agree": 4, "disagree": 0}, "on_each_pair's_order": {"agree": 6, "disagree": 0}, "mean_difference": 0.763, "mean_absolute_difference_as_percent_of_the_mean_size": 21.5, "mean_absolute_difference_in_changes_between_members_as_percent_of_their_mean_size": 2.0}}}, {"quantity": "the barrier to uniform reversal by the layered hexagonal structure, in meV per formula unit", "methods_and_checks": ["DFT, from structures that the learned potential PET-MAD proposed. Each semilocal functional has its own relaxations, and any other method is a single point on those of r²SCAN+rVV10. A film is a bulk cell, strained from its own composition's stress-free wurtzite phase. A barrier is its top over the starting state, so it leaves out the larger climb from any lower structure on the way. Barriers have no measured values. The nearest checks against measurements follow, for r²SCAN+rVV10. The steepest slope of a uniform reversal's energy against its polarisation, in stress-free cells, against alloy films' coercive fields: 4.0 times as large on 9 values (mark 50%). This missed our marks. In clamped AlScN it's 6 times. Films switch by nuclei and moving walls. That slope's relative changes, against those of coercive fields: the changes are 39% off; 12 of 14 go the right way. This met our marks."], "members": [{"member": "n = 0 (Al48N48)", "r²SCAN+rVV10": 356.3, "r²SCAN": 363.1, "PBEsol": 321.0, "LDA": 325.9, "HSE06": 353.6, "RPA@r²SCAN": 359.3}, {"member": "n = 4 (Al44In4N48)", "r²SCAN+rVV10": 397.3, "r²SCAN": 402.6, "PBEsol": 363.0, "LDA": 371.9, "HSE06": 394.1}, {"member": "n = 8 (Al40In8N48)", "r²SCAN+rVV10": 436.1, "r²SCAN": 439.4, "PBEsol": 402.7, "LDA": 414.7, "HSE06": 432.5}, {"member": "n = 16 (Al32In16N48)", "r²SCAN+rVV10": 457.1, "r²SCAN": 457.4, "PBEsol": 429.2, "LDA": 444.7, "HSE06": 454.2}], "agreement": {"margin": 2.0, "all methods": {"on_each_member's_sign": {"agree": 4, "disagree": 0}, "on_each_pair's_order": {"agree": 6, "disagree": 0}}, "r²SCAN against r²SCAN+rVV10": {"on_each_member's_sign": {"agree": 4, "disagree": 0}, "on_each_pair's_order": {"agree": 6, "disagree": 0}, "mean_difference": 3.92, "mean_absolute_difference_as_percent_of_the_mean_size": 1.0, "mean_absolute_difference_in_changes_between_members_as_percent_of_their_mean_size": 6.3}, "PBEsol against r²SCAN+rVV10": {"on_each_member's_sign": {"agree": 4, "disagree": 0}, "on_each_pair's_order": {"agree": 6, "disagree": 0}, "mean_difference": -32.7, "mean_absolute_difference_as_percent_of_the_mean_size": 7.9, "mean_absolute_difference_in_changes_between_members_as_percent_of_their_mean_size": 6.8}, "LDA against r²SCAN+rVV10": {"on_each_member's_sign": {"agree": 4, "disagree": 0}, "on_each_pair's_order": {"agree": 6, "disagree": 0}, "mean_difference": -22.4, "mean_absolute_difference_as_percent_of_the_mean_size": 5.4, "mean_absolute_difference_in_changes_between_members_as_percent_of_their_mean_size": 17.0}, "HSE06 against r²SCAN+rVV10": {"on_each_member's_sign": {"agree": 4, "disagree": 0}, "on_each_pair's_order": {"agree": 6, "disagree": 0}, "mean_difference": -3.1, "mean_absolute_difference_as_percent_of_the_mean_size": 0.8, "mean_absolute_difference_in_changes_between_members_as_percent_of_their_mean_size": 0.9}}}, {"quantity": "the barrier on the lowest free path found, in meV per formula unit", "methods_and_checks": ["DFT, from structures that the learned potential PET-MAD proposed. Each semilocal functional has its own relaxations, and any other method is a single point on those of r²SCAN+rVV10. A film is a bulk cell, strained from its own composition's stress-free wurtzite phase. A barrier is its top over the starting state, so it leaves out the larger climb from any lower structure on the way. On a free path the rows of atoms needn't reverse in step, so its barrier depends on the cell's size. The main method is r²SCAN+rVV10. The other methods have only the saddle that is highest in the main one. Barriers have no measured values. The nearest checks against measurements follow, for r²SCAN+rVV10. The steepest slope of a uniform reversal's energy against its polarisation, in stress-free cells, against alloy films' coercive fields: 4.0 times as large on 9 values (mark 50%). This missed our marks. In clamped AlScN it's 6 times. Films switch by nuclei and moving walls. That slope's relative changes, against those of coercive fields: the changes are 39% off; 12 of 14 go the right way. This met our marks."], "members": [{"member": "n = 0 (Al48N48)", "r²SCAN+rVV10": 91.8, "r²SCAN": 88.4, "PBEsol": 89.2, "LDA": 92.5, "HSE06": 89.1}, {"member": "n = 4 (Al44In4N48)", "r²SCAN+rVV10": 89.3, "r²SCAN": 85.4, "PBEsol": 87.1, "LDA": 90.8, "HSE06": 85.7}, {"member": "n = 8 (Al40In8N48)", "r²SCAN+rVV10": 92.3, "r²SCAN": 88.8, "PBEsol": 89.2, "LDA": 93.3, "HSE06": 89.1}, {"member": "n = 16 (Al32In16N48)", "r²SCAN+rVV10": 88.6, "r²SCAN": 83.4, "PBEsol": 85.3, "LDA": 90.0, "HSE06": 82.2}], "agreement": {"margin": 2.0, "all methods": {"on_each_member's_sign": {"agree": 4, "disagree": 0}, "on_each_pair's_order": {"agree": 3, "disagree": 0, "too_close_to_tell": 3}}, "r²SCAN against r²SCAN+rVV10": {"on_each_member's_sign": {"agree": 4, "disagree": 0}, "on_each_pair's_order": {"agree": 4, "disagree": 0, "too_close_to_tell": 2}, "mean_difference": -4.0, "mean_absolute_difference_as_percent_of_the_mean_size": 4.4, "mean_absolute_difference_in_changes_between_members_as_percent_of_their_mean_size": 42.6}, "PBEsol against r²SCAN+rVV10": {"on_each_member's_sign": {"agree": 4, "disagree": 0}, "on_each_pair's_order": {"agree": 4, "disagree": 0, "too_close_to_tell": 2}, "mean_difference": -2.8, "mean_absolute_difference_as_percent_of_the_mean_size": 3.1, "mean_absolute_difference_in_changes_between_members_as_percent_of_their_mean_size": 27.9}, "LDA against r²SCAN+rVV10": {"on_each_member's_sign": {"agree": 4, "disagree": 0}, "on_each_pair's_order": {"agree": 3, "disagree": 0, "too_close_to_tell": 3}, "mean_difference": 1.15, "mean_absolute_difference_as_percent_of_the_mean_size": 1.3, "mean_absolute_difference_in_changes_between_members_as_percent_of_their_mean_size": 20.6}, "HSE06 against r²SCAN+rVV10": {"on_each_member's_sign": {"agree": 4, "disagree": 0}, "on_each_pair's_order": {"agree": 4, "disagree": 0, "too_close_to_tell": 2}, "mean_difference": -3.97, "mean_absolute_difference_as_percent_of_the_mean_size": 4.4, "mean_absolute_difference_in_changes_between_members_as_percent_of_their_mean_size": 84.6}}}, {"quantity": "the polarisation that reverses by the layered hexagonal structure, in μC/cm²", "methods_and_checks": ["DFT, from structures that the learned potential PET-MAD proposed. Each semilocal functional has its own relaxations, and any other method is a single point on those of r²SCAN+rVV10. A film is a bulk cell, strained from its own composition's stress-free wurtzite phase. The nearest checks against measurements follow, for r²SCAN+rVV10. The polarisation, against the remanent one of AlScN, AlBN, AlYN, AlGdN, GaScN and ZnMgO films: 7% off on 15 values (mark 10%); the changes are 37% off; 6 of 6 go the right way. This met our marks."], "members": [{"member": "n = 0 (Al48N48)", "r²SCAN+rVV10": 130.3, "r²SCAN": 130.0, "PBEsol": 128.9, "LDA": 131.0}, {"member": "n = 4 (Al44In4N48)", "r²SCAN+rVV10": 127.9, "r²SCAN": 127.7, "PBEsol": 126.9, "LDA": 129.0}, {"member": "n = 8 (Al40In8N48)", "r²SCAN+rVV10": 125.9, "r²SCAN": 125.6, "PBEsol": 125.2, "LDA": 127.3}, {"member": "n = 16 (Al32In16N48)", "r²SCAN+rVV10": 121.2, "r²SCAN": 120.9, "PBEsol": 121.0, "LDA": 123.1}], "agreement": {"margin": 0.3, "all methods": {"on_each_member's_sign": {"agree": 4, "disagree": 0}, "on_each_pair's_order": {"agree": 6, "disagree": 0}}, "r²SCAN against r²SCAN+rVV10": {"on_each_member's_sign": {"agree": 4, "disagree": 0}, "on_each_pair's_order": {"agree": 6, "disagree": 0}, "mean_difference": -0.275, "mean_absolute_difference_as_percent_of_the_mean_size": 0.2, "mean_absolute_difference_in_changes_between_members_as_percent_of_their_mean_size": 1.0}, "PBEsol against r²SCAN+rVV10": {"on_each_member's_sign": {"agree": 4, "disagree": 0}, "on_each_pair's_order": {"agree": 6, "disagree": 0}, "mean_difference": -0.825, "mean_absolute_difference_as_percent_of_the_mean_size": 0.7, "mean_absolute_difference_in_changes_between_members_as_percent_of_their_mean_size": 13.3}, "LDA against r²SCAN+rVV10": {"on_each_member's_sign": {"agree": 4, "disagree": 0}, "on_each_pair's_order": {"agree": 6, "disagree": 0}, "mean_difference": 1.27, "mean_absolute_difference_as_percent_of_the_mean_size": 1.0, "mean_absolute_difference_in_changes_between_members_as_percent_of_their_mean_size": 13.3}}}]}